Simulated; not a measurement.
{"subject": "SiGe with Sn on 0.926% of the Si sites (2.2×10²⁰ cm⁻³)", "series": ["Dopants on 0.926% of the Si sites of SiGe (2.2×10²⁰ cm⁻³)", "Sn on Si in SiGe"], "host": {"name": "SiGe", "space_group": "F-43m", "conventional_vectors_ang": {"a": [5.547, 0.0, 0.0], "b": [0.0, 5.547, 0.0], "c": [0.0, 0.0, 5.547]}, "about": "Its lattice was relaxed beforehand in our DFT code, with r²SCAN. It's an ordered model of an alloy whose real crystals are usually disordered.", "conduction_edge_at": "0.83 of the way from Γ to X", "valence_edge_at": "Γ"}, "cell": {"about": "One neutral dopant in a periodic cell with the undoped lattice, so the dopants form an ordered array, all of them substitutional, with no pairs, clusters or compensating defects. It doesn't show whether so much can be dissolved, or how much of it would be active in a real sample. In particular, one neutral dopant can't form a negative DX centre by taking another's electron.", "formula": "Ge108Si107Sn", "nearest_dopants_apart_ang": 16.6, "vectors_ang": [[16.64, 0.0, 0.0], [0.0, 16.64, 0.0], [0.0, 0.0, 16.64]]}, "structure": {"method": "r²SCAN in VASP 6.6.1 (our patched build), on a k-mesh of 3×3×3, through Γ, with our own optimiser. PBEsol first relaxed 6 starts with no symmetry in a cell of 64 atoms: the dopant on its site, with its neighbours moved out or in, with a bond broken in either of two ways, and shaken. r²SCAN then relaxed the lowest few there, each with the symmetry that it nearly had, and the best once more with no symmetry and a bond stretched. The lowest, and up to three others that might be lower at this concentration, were then relaxed in this cell. A form with less symmetry is taken only if it's lower by about 0.03 eV. In r²SCAN, a dopant whose valence differs from the replaced atom's began with a moment, and unless one is given lost it, or was lower without it. A hybrid's own relaxation, which wasn't run, might trap a carrier that this leaves free.", "site": "Si site, beside 4 Ge", "point_group": "-43m", "keeps_the_site's_symmetry": true, "dopant's_move_ang": 0.0, "bonds_ang": ["Ge 2.573", "Ge 2.573", "Ge 2.573", "Ge 2.573"], "the_replaced_atom's_bonds_ang": ["Ge 2.402", "Ge 2.402", "Ge 2.402", "Ge 2.402"], "atoms_near_the_dopant_ang": ["Sn 0.000 0.000 0.000", "Ge -1.486 -1.486 -1.486", "Ge -1.486 1.486 1.486", "Ge 1.486 -1.486 1.486", "Ge 1.486 1.486 -1.486", "Si -0.004 2.805 2.805", "Si 0.004 2.805 -2.805", "Si 0.004 -2.805 2.805", "Si -0.004 -2.805 -2.805", "Si 2.805 -0.004 2.805", "Si 2.805 0.004 -2.805", "Si 2.805 2.805 -0.004", "Si 2.805 -2.805 0.004", "Si -2.805 0.004 2.805", "Si -2.805 -0.004 -2.805", "Si -2.805 2.805 0.004", "Si -2.805 -2.805 -0.004"]}, "lattice_strain": {"method": "r²SCAN in VASP 6.6.1 (our patched build): the doped cell's stress, less the undoped cell's and corrected for the plane waves' cutoff and the forces left on its atoms, over the host's stiffness. This is the strain that would free the cell, to first order, averaged over the dopant's orientations. It includes the free carriers' own effect. The bands below are at the undoped lattice, and the gap's further change is the undoped host's under this strain, in r²SCAN.", "known_error": "Against measured lattices, for 17 dopants in Si, Ge, diamond, GaAs, GaSb and two oxides, the median error in the strain over the dopants' density was 0.25 Å³, or 9%, with every sign right, which passed our check. In those oxides, Nb's in SrTiO₃ was 1% too large, and Sn's in In₂O₃ 37% too small. It has no layered host.", "mean_linear_strain_percent": 0.089, "linear_strain_over_the_dopants'_density_ang3": 4.09, "gap's_further_change_eV": 0.004}, "bands": {"method": "Each method is a self-consistent run in VASP 6.6.1 (our patched build) on the structure above, with a Gaussian smearing of 0.08 eV and no spin–orbit coupling. Our own script unfolds its orbitals by projecting them on the host's Bloch states. A doped cell's band edge is where most of the weight of the host's edge state has gone, so the dopant's own states may lie in the gap beyond it. Where the dopant splits degenerate states, an edge or valley is the mean of those that fold onto one k-point of the cell. Changes are from the same cell with no dopant, and an edge's own shift is against the mean potential at the cores of the host's atoms beyond the dopant's neighbours. A share on an atom is that of the weight within all the atoms' spheres. Carriers count as free where over half of their orbital (or 35%, if that gives a whole number of them) lies on the host's few states nearest the edge, or nearly all on its nearest dozen, and the edge itself holds some. Two filled orbitals that share one such state evenly count as one. The plane waves reach 330 eV, with the PAW files Ge_GW, Si_GW and Sn_d. The array folds host states near the conduction edge onto each other, and the dopant's self-consistent potential mixes them. The scattering potential is the root-mean-square matrix element between those that first become nearly level, about 0.00 eV from the edge and 0.38 Å⁻¹ apart, times the cell's volume. Where a second band is nearly level at the same wavevector, the mean includes the element with it too, which may be zero by symmetry. In the Born approximation the rate of scattering between them goes as its square. It isn't a mobility, and says nothing of scattering between other states. It's left out where the dopant mixes them strongly with further levels.", "known_error": "For 11 isovalent dopants in tetrahedral hosts and In₂O₃, HSE06's change of gap, with the lattice free, always had the measured sign, and a median error of 0.02 eV, or 18% (15 to 34% in the meta-GGAs). It missed our check on the differences between one host's dopants. In our tests on F in ZnO and Al in Si, a cutoff of 620 eV with finer grids moved the meta-GGAs' change of gap, Fermi level and mass by at most 1%. For Al in 54 atoms of Si, a finer k-mesh moved HSE06's by 3%, 1% and under 1%. The array's shape matters. For 147 dopants in two shapes of cell, scaled to one concentration, r²SCAN's change of gap differed by a median of 0.012 eV (28% of it), and for one in ten by over 0.04 eV, or more than its own size.", "r²SCAN, a meta-GGA": {"k_mesh": "3×3×3, through Γ", "spin": "It was run without spin.", "outcome": "It gives no free carriers.", "undoped_gap_eV": 0.774, "gap_change_eV": -0.008, "conduction_edge": {"shift_eV": 0.001, "weight_kept_percent": 100, "on_the_dopant_percent": 0.6}, "valence_edge": {"shift_eV": 0.009, "weight_kept_percent": 99, "on_the_dopant_percent": 1.0}, "gap_between_the_cell's_filled_and_empty_bands_at_the_k_points_run_eV": 0.76, "next_valleys": [{"band": "conduction", "at": "L", "from_the_edge_when_undoped_eV": 0.421, "change_eV": -0.001}], "conduction_band_at_the_level_that_one_electron_for_each_dopant_would_reach": {"slope_over_the_undoped_band's": 1.0, "at_each_pair_of_k_points": [0.99, 1.0], "with_only_the_seven_nearest_put_down_to_the_array": 1.0, "with_the_array's_own_slowing": 1.01, "weight_kept_percent": 99, "on_the_dopant_percent": 0.4, "on_the_replaced_atom_when_undoped_percent": 0.4}, "scattering_potential_for_electrons_eV_ang3": 24.0}, "TASK, a meta-GGA made for band gaps": {"k_mesh": "3×3×3, through Γ", "spin": "It was run without spin.", "outcome": "It gives no free carriers.", "undoped_gap_eV": 1.105, "gap_change_eV": -0.009, "conduction_edge": {"shift_eV": 0.0, "weight_kept_percent": 100, "on_the_dopant_percent": 0.6}, "valence_edge": {"shift_eV": 0.01, "weight_kept_percent": 99, "on_the_dopant_percent": 0.9}, "gap_between_the_cell's_filled_and_empty_bands_at_the_k_points_run_eV": 1.089, "next_valleys": [{"band": "conduction", "at": "L", "from_the_edge_when_undoped_eV": 0.541, "change_eV": -0.006}], "conduction_band_at_the_level_that_one_electron_for_each_dopant_would_reach": {"slope_over_the_undoped_band's": 0.99, "at_each_pair_of_k_points": [0.98, 0.99], "with_only_the_seven_nearest_put_down_to_the_array": 0.99, "with_the_array's_own_slowing": 1.03, "weight_kept_percent": 99, "on_the_dopant_percent": 0.4, "on_the_replaced_atom_when_undoped_percent": 0.4}, "scattering_potential_for_electrons_eV_ang3": 35.0}, "LAK, a meta-GGA made for gaps and bonding": {"k_mesh": "3×3×3, through Γ", "spin": "It was run without spin.", "outcome": "It gives no free carriers.", "undoped_gap_eV": 1.112, "gap_change_eV": -0.011, "conduction_edge": {"shift_eV": 0.0, "weight_kept_percent": 100, "on_the_dopant_percent": 0.6}, "valence_edge": {"shift_eV": 0.011, "weight_kept_percent": 99, "on_the_dopant_percent": 1.1}, "gap_between_the_cell's_filled_and_empty_bands_at_the_k_points_run_eV": 1.096, "next_valleys": [{"band": "conduction", "at": "L", "from_the_edge_when_undoped_eV": 0.451, "change_eV": -0.003}], "conduction_band_at_the_level_that_one_electron_for_each_dopant_would_reach": {"slope_over_the_undoped_band's": 1.0, "at_each_pair_of_k_points": [1.0, 1.0], "with_only_the_seven_nearest_put_down_to_the_array": 1.0, "with_the_array's_own_slowing": 1.0, "weight_kept_percent": 99, "on_the_dopant_percent": 0.6, "mostly_in_its_shell": "p", "on_the_replaced_atom_when_undoped_percent": 0.4}, "scattering_potential_for_electrons_eV_ang3": 23.0}, "no_result": {"HSE06": "It wasn't run in this cell."}, "agreement": "The methods agree on the number of free carriers. At the undoped lattice the gap changes by no more than 0.01 eV in r²SCAN and TASK, and narrows in LAK."}, "run_times": ["PBEsol relaxation of a doped cell in VASP, 6 runs (64 atoms): 158 to 366 s each on 8 vCPUs (AMD EPYC, Intel Xeon).", "r²SCAN relaxation of a doped cell in VASP (64 atoms): 230 s on 16 vCPUs (AMD EPYC).", "r²SCAN relaxation of a doped cell in VASP, 3 runs (64 to 216 atoms): 1,050 to 2,571 s each on 32 vCPUs (AMD EPYC).", "r²SCAN bands of the doped cell in VASP (216 atoms): 3,359 s on 32 vCPUs (AMD EPYC).", "r²SCAN bands of the undoped cell in VASP (216 atoms): 2,429 s on 32 vCPUs (AMD EPYC).", "TASK bands of the doped cell in VASP (216 atoms): 1,715 s on 32 vCPUs (AMD EPYC).", "TASK bands of the undoped cell in VASP (216 atoms): 2,068 s on 32 vCPUs (AMD EPYC).", "LAK bands of the doped cell in VASP (216 atoms): 2,561 s on 32 vCPUs (Intel Xeon).", "LAK bands of the undoped cell in VASP (216 atoms): 2,666 s on 32 vCPUs (AMD EPYC).", "r²SCAN stress of the doped cell in VASP (216 atoms): 1,686 s on 32 vCPUs (AMD EPYC).", "r²SCAN stress of the undoped cell in VASP (216 atoms): 1,239 s on 32 vCPUs (Intel Xeon)."]}